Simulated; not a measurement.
{"series": "Core levels after adsorption of the compounds MF6 on Mo(110), with half a layer of O in threefold hollows (2×1)", "what_changes": "the central atom M", "about": "These values are gathered from the members' own records, and the series may have further members that aren't given here. A pair of members is compared in the methods that have both. The methods disagree on it if two put it in opposite orders, each by more than any stated margin, and it's otherwise too close to tell if one is within that margin. Signs are counted likewise. A percentage is null where the mean size is within the margin. Agreement between methods doesn't show that they're right.", "quantities": [{"quantity": "shift of the named atom's line from the free molecule's, in eV", "methods_and_checks": ["Plane-wave PAW DFT in VASP 6.6.1, as the difference of total energies with and without a core hole, corrected on a surface for the hole's periodic images. Each functional takes the same structure, which r²SCAN+rVV10 in our DFT code relaxed, mostly from a learned potential's proposal. Each element's binding energies are tied to one measured line, so the functionals' agreement on their size shows little, and it's their changes between members that test them. The runs have a frozen core, and on our test molecules r²SCAN's 2p shifts of Al, Si, P and S were on average 6 to 7% larger than all-electron PySCF's, by up to 0.6 eV, and some metals' were off by as large a share or more. A small shift whose initial- and final-state parts nearly cancel can be off by a larger one. A member with unlike atoms of an element gives the sort that its note names. Unless the quantity names an element, that atom can be of another element from one member to the next, as the one that binds comes first. Outside metals each face has its own zero, its vacuum level, so a change of binding energy between faces includes that of their potentials, and spectra wouldn't show it as it stands. Members can differ in their site and coverage, and their own records have the known errors."], "members": [{"member": "MoF6", "note": "3d5/2 of Mo in MoF6, bonded to 6 F; counted from free MoF6's Mo bonded to 6 F; its own record has a doubt; its sort is unchecked against measurements", "r²SCAN": -9.17, "RPBE": -8.49, "PBEsol": -8.16}, {"member": "WF6", "note": "4f7/2 of W in WF6, bonded to 6 F, and to O of the surface; counted from free WF6's W bonded to 6 F; its sort is unchecked against measurements", "r²SCAN": -5.72, "RPBE": -5.44, "PBEsol": -5.25}], "agreement": {"margin": 0.1, "all methods": {"on_each_member's_sign": {"agree": 2, "disagree": 0}, "on_each_pair's_order": {"agree": 1, "disagree": 0}}, "RPBE against r²SCAN": {"on_each_member's_sign": {"agree": 2, "disagree": 0}, "on_each_pair's_order": {"agree": 1, "disagree": 0}, "mean_difference": 0.48, "mean_absolute_difference_as_percent_of_the_mean_size": 6.4, "mean_absolute_difference_in_changes_between_members_as_percent_of_their_mean_size": 11.6}, "PBEsol against r²SCAN": {"on_each_member's_sign": {"agree": 2, "disagree": 0}, "on_each_pair's_order": {"agree": 1, "disagree": 0}, "mean_difference": 0.74, "mean_absolute_difference_as_percent_of_the_mean_size": 9.9, "mean_absolute_difference_in_changes_between_members_as_percent_of_their_mean_size": 15.7}}}, {"quantity": "F 1s binding energy from the Fermi level, in eV", "methods_and_checks": ["Plane-wave PAW DFT in VASP 6.6.1, as the difference of total energies with and without a core hole, corrected on a surface for the hole's periodic images. Each functional takes the same structure, which r²SCAN+rVV10 in our DFT code relaxed, mostly from a learned potential's proposal. Each element's binding energies are tied to one measured line, so the functionals' agreement on their size shows little, and it's their changes between members that test them. The runs have a frozen core, and on our test molecules r²SCAN's 2p shifts of Al, Si, P and S were on average 6 to 7% larger than all-electron PySCF's, by up to 0.6 eV, and some metals' were off by as large a share or more. A small shift whose initial- and final-state parts nearly cancel can be off by a larger one. A member with unlike atoms of an element gives the sort that its note names. Unless the quantity names an element, that atom can be of another element from one member to the next, as the one that binds comes first. Outside metals each face has its own zero, its vacuum level, so a change of binding energy between faces includes that of their potentials, and spectra wouldn't show it as it stands. Members can differ in their site and coverage, and their own records have the known errors."], "members": [{"member": "MoF6", "note": "1s of F in MoF6, bonded to Mo, and to 2 Mo of the surface; its own record has a doubt; its sort is unchecked against measurements", "r²SCAN": 684.61, "RPBE": 684.58, "PBEsol": 684.77}, {"member": "WF6", "note": "1s of F in WF6, bonded to W, and to Mo of the surface; its sort is unchecked against measurements", "r²SCAN": 684.4, "RPBE": 684.31, "PBEsol": 684.43}], "agreement": {"margin": 0.1, "all methods": {"on_each_member's_sign": {"agree": 2, "disagree": 0}, "on_each_pair's_order": {"agree": 1, "disagree": 0}}, "RPBE against r²SCAN": {"on_each_member's_sign": {"agree": 2, "disagree": 0}, "on_each_pair's_order": {"agree": 1, "disagree": 0}, "mean_difference": -0.06, "mean_absolute_difference_as_percent_of_the_mean_size": 0.0, "mean_absolute_difference_in_changes_between_members_as_percent_of_their_mean_size": 28.6}, "PBEsol against r²SCAN": {"on_each_member's_sign": {"agree": 2, "disagree": 0}, "on_each_pair's_order": {"agree": 1, "disagree": 0}, "mean_difference": 0.095, "mean_absolute_difference_as_percent_of_the_mean_size": 0.0, "mean_absolute_difference_in_changes_between_members_as_percent_of_their_mean_size": 61.9}}}, {"quantity": "shift from the substrate's own line, of a surface atom that the species has changed, in eV", "methods_and_checks": ["Plane-wave PAW DFT in VASP 6.6.1, as the difference of total energies with and without a core hole, corrected on a surface for the hole's periodic images. Each functional takes the same structure, which r²SCAN+rVV10 in our DFT code relaxed, mostly from a learned potential's proposal. Each element's binding energies are tied to one measured line, so the functionals' agreement on their size shows little, and it's their changes between members that test them. The runs have a frozen core, and on our test molecules r²SCAN's 2p shifts of Al, Si, P and S were on average 6 to 7% larger than all-electron PySCF's, by up to 0.6 eV, and some metals' were off by as large a share or more. A small shift whose initial- and final-state parts nearly cancel can be off by a larger one. A member with unlike atoms of an element gives the sort that its note names. Unless the quantity names an element, that atom can be of another element from one member to the next, as the one that binds comes first. Outside metals each face has its own zero, its vacuum level, so a change of binding energy between faces includes that of their potentials, and spectra wouldn't show it as it stands. Members can differ in their site and coverage, and their own records have the known errors."], "members": [{"member": "MoF6", "note": "3d5/2 of surface Mo bonded to O and 10 Mo, and to F of the species; its own record has a doubt; its sort is unchecked against measurements", "r²SCAN": 0.26, "RPBE": 0.21, "PBEsol": 0.22}, {"member": "WF6", "note": "3d5/2 of surface Mo bonded to O and 10 Mo, and to F of the species; its sort is unchecked against measurements", "r²SCAN": 0.22, "RPBE": 0.18, "PBEsol": 0.19}], "agreement": {"margin": 0.1, "all methods": {"on_each_member's_sign": {"agree": 2, "disagree": 0}, "on_each_pair's_order": {"agree": 0, "disagree": 0, "too_close_to_tell": 1}}, "RPBE against r²SCAN": {"on_each_member's_sign": {"agree": 2, "disagree": 0}, "on_each_pair's_order": {"agree": 0, "disagree": 0, "too_close_to_tell": 1}, "mean_difference": -0.045, "mean_absolute_difference_as_percent_of_the_mean_size": 18.8, "mean_absolute_difference_in_changes_between_members_as_percent_of_their_mean_size": null}, "PBEsol against r²SCAN": {"on_each_member's_sign": {"agree": 2, "disagree": 0}, "on_each_pair's_order": {"agree": 0, "disagree": 0, "too_close_to_tell": 1}, "mean_difference": -0.035, "mean_absolute_difference_as_percent_of_the_mean_size": 14.6, "mean_absolute_difference_in_changes_between_members_as_percent_of_their_mean_size": null}}}]}